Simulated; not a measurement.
{"formula": "CrNbVO6", "space_group": "P4_2nm", "property": "effective masses", "method": {"name": "r²SCAN+U without spin–orbit coupling or phonons, as the bare bands' conductivity masses, averaged over each edge's carriers at 300 K", "program": "The DFT code and BoltzTraP2 26.3.1"}, "notes": ["A carrier's mass is the harmonic mean over directions.", "The distance to the next band is the least at one k-point, among the states within 0.1 eV of the edge.", "A density-of-states mass is that of one band with both spins which would hold as many carriers.", "The moments are held in their order, which a real crystal may have lost at 300 K. Another order, even of nearly the same energy, can halve or double a heavy mass.", "These masses can depend strongly on the U, and with the same U two codes differed by a quarter in one of our tests. Real carriers in such a crystal may hop as small polarons, which are left out.", "Coordinates of k are in the reciprocal axes of the conventional cell.", "The remaining notes are on the crystal's structure and ground state.", "In our tests on oxides, the gap in r²SCAN with a U missed measured ones by 0.5 eV on average, and was about as often too wide as too narrow.", "r²SCAN+U can choose the wrong magnetic order, or give one to a crystal that really has none."], "caution": "Some of these results are doubtful; see the notes after them.", "values": {"electron_mass_mₑ": 1.6, "electron_masses_by_direction_mₑ": {"in the ab plane": 1.8, "along c": 1.3}, "electron_density_of_states_mass_mₑ": 2.4, "effective_density_of_conduction_states_at_300_K_per_cm3": 9.1e+19, "conduction_bottom_at": "near k = (0.22, 0.22, 0)", "distance_to_the_next_conduction_band_of_its_spin_eV": 0.33, "distance_to_the_conduction_bottom_of_the_other_spin_eV": 0.84, "hole_mass_mₑ": 3.4, "hole_masses_by_direction_mₑ": {"in the ab plane": 3.0, "along c": 4.9}, "hole_density_of_states_mass_mₑ": 8.4, "effective_density_of_valence_states_at_300_K_per_cm3": 6.1e+20, "valence_top_at": "near k = (0.45, 0.06, 0.5)", "distance_to_the_next_valence_band_of_its_spin_eV": 0.0, "distance_to_the_valence_top_of_the_other_spin_eV": 0.75}, "structure": {"cell": {"a": 4.583, "c": 8.994}, "sites": [["Cr", "2a", 0, 0, 0], ["Nb", "2a", 0, 0, 0.3363], ["V", "2a", 0, 0, 0.6684], ["O", "4c", 0.1927, 0.1927, 0.8305], ["O", "4c", 0.1971, 0.1971, 0.4987], ["O", "4c", 0.2053, 0.2053, 0.1662]], "relaxed_in": "r²SCAN+U (U = 1 eV on Cr and 1 eV on V)", "starting_structure": "a calculated one from the Alexandria database"}, "ground_state": {"method": "r²SCAN+U", "program": "dft", "energy_above_hull_meV_per_atom": 9, "magnetic_order": "ferromagnetic"}, "notes_on_the_results": {"notes": ["HSE06 puts the valence top at A, so the holes' masses may differ from these.", "The gap of these bands, 0.94 eV, is well under HSE06's, 2.21, but HSE06 can overstate the gaps of such compounds, so either may be the nearer."], "on_the_method": {"known_error": "We have no test on magnets or on bands as narrow as its holes', whose masses depend strongly on the functional and the U, and whose real carriers often hop as small polarons."}}, "run_times": {"this_property": ["r²SCAN+U single point with band energies, 6 runs (18 atoms, 192 k-points, spin-polarised): from 20 s (bands at 40 k-points) to 67 s (bands at 320 k-points) on 16 vCPUs (AMD EPYC), summing to 4.3 min.", "r²SCAN+U single point with band energies (18 atoms, 192 k-points, bands at 1 k-point, spin-polarised): 30 s on 4 vCPUs (AMD EPYC).", "BoltzTraP2, band interpolation and Boltzmann transport (18 atoms, 9 bands, 520 irreducible k-points): 19 s on 4 vCPUs (AMD EPYC).", "Together these used 73 vCPU-minutes."]}}